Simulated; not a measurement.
{"formula": "Na2C2", "space_group": "I4_1/acd", "property": "effective masses", "method": {"name": "r²SCAN without spin–orbit coupling or phonons, as the bare bands' conductivity masses, averaged over each edge's carriers at 300 K", "program": "The DFT code and BoltzTraP2 26.3.1", "known_error": "We have no test on bands as narrow as its holes', whose masses depend strongly on the functional, and whose real carriers often hop as small polarons, while in our tests the electrons' masses of 12 semiconductors were 8% off HSE06's."}, "notes": ["A carrier's mass is the harmonic mean over directions.", "The distance to the next band is the least at one k-point, among the states within 0.1 eV of the edge.", "Coordinates of k are in the reciprocal axes of the conventional cell.", "The remaining notes are on the crystal's structure and ground state.", "The gap in r²SCAN is typically 20 to 30% too narrow, by our tests."], "values": {"electron_mass_mₑ": 0.76, "electron_masses_by_direction_mₑ": {"in the ab plane": 0.65, "along c": 1.1}, "electron_density_of_states_mass_mₑ": 1.2, "effective_density_of_conduction_states_at_300_K_per_cm3": 3.4e+19, "conduction_bottom_at": "zone-boundary point k = (0, 0, 1)", "distance_to_the_next_conduction_band_eV": 0.0, "hole_mass_mₑ": 4.5, "hole_masses_by_direction_mₑ": {"in the ab plane": 3.7, "along c": 8.3}, "hole_density_of_states_mass_mₑ": 4.4, "effective_density_of_valence_states_at_300_K_per_cm3": 2.3e+20, "valence_top_at": "Γ", "distance_to_the_next_valence_band_eV": 0.07}, "structure": {"origin_choice": 2, "cell": {"a": 6.721, "c": 12.523}, "sites": [["Na", "16e", 0.1864, 0, 0.25], ["C", "16f", 0.0659, 0.3159, 0.125]], "relaxed_in": "r²SCAN", "starting_structure": "a measured one from the Crystallography Open Database"}, "ground_state": {"method": "r²SCAN", "program": "dft", "energy_above_hull_meV_per_atom": 115, "magnetic_order": "none"}, "notes_on_the_results": {"notes": ["Two bands meet at the conduction bottom."]}, "run_times": {"this_property": ["r²SCAN single point with band energies, 2 runs (16 atoms, 32 k-points): 7 s (bands at 1 k-point) and 9 s (bands at 27 k-points) on 4 vCPUs (AMD EPYC).", "r²SCAN single point with band energies, 4 runs (16 atoms, 32 k-points): from 11 s (bands at 124 k-points) to 16 s (bands at 320 k-points) on 16 vCPUs (AMD EPYC), summing to 50 s.", "BoltzTraP2, band interpolation and Boltzmann transport (16 atoms, 6 bands, 277 irreducible k-points): 7 s on 4 vCPUs (Intel Xeon).", "Together these used 15 vCPU-minutes."]}}